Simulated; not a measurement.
{"material": "amorphous SiO₂/largely crystalline HfO₂ with an oxide layer of 75% Ti and 25% Ga", "family": "dipole layers between amorphous silica and largely crystalline hafnia", "design": {"dopant": "Ga", "codopant": "Ti", "share": 75}, "added_cations_1e14_per_cm2": {"Ga": 1.81, "Ti": 5.44}, "method": "Learned potentials made this structure. NEP89 quenched the two films, and PET-MAD relaxed them, and then, with every mass set to 25 u, melted the middle of the stack at 5000 K, held it at 3200 K for 4.5 ps, cooled it to 1400 K in 9 ps and then to 100 K, and relaxed it. r²SCAN at 500 eV (PAW, Γ point, dipole correction) then relaxed it for up to 12 steps, towards 0.12 eV/Å. Atoms tagged 0 stayed where the potentials put them, and those tagged 2 moved as one body. The undoped stacks' and crystalline oxides' values were calculated beforehand in the DFT code, with the same PAW files. A threshold shift is the vacuum step of a blank, which is the same stack with a layer of HfO₂, less this stack's.", "check_against_measurements": "This method missed its check: for six elements, differences between mean shifts were 0.32 V off, where 0.25 was allowed and predicting no change gives 0.44. That supports a large change's direction, and not its size. The other quantities are unchecked. No measured shift was compared for Ga. Measured with Ti alone, in other stacks: about +0.25 V for 1 nm of its oxide (Maeng et al., Applied Physics Letters 96, 082905, 2010).", "limits": "There is no silicon channel, gate metal or fixed charge, and the layer was put at the interface by hand. The potentials have no explicit long-range electrostatics. PET-MAD's energies favour large dipoles more than r²SCAN's do, so it probably exaggerates differences between layers. The slab's free faces can set its gap. The melt's height is fixed by an assumed volume for each oxide, which the added thickness mostly repeats.", "note": "This is one small glass. Its step scatters from glass to glass by 0.6 to 1.2 V, depending on the layer, so only the mean of many is a prediction. A state's shares are as the DFT code divides it among the atoms, and another division would give other shares.", "zero_of_the_shifts": "The blank only adds HfO₂ to HfO₂, which should shift nothing, yet its vacuum step lies 0.26 ± 0.05 V from that of the stack with no layer, for an unknown cause. So the zero of these shifts is unsure by about that much, and those from the blank were mostly more negative than the measured ones.", "threshold_shift_of_all_cells_V": {"mean": 0.003, "standard_error": 0.065, "cells": 126, "mean_from_the_stack_with_no_layer": 0.259}, "r2SCAN": {"vacuum_step_hafnia_less_silica_eV": -1.317, "slab_gap_eV": 2.541, "highest_filled_state_shares": {"Si": 0.0, "O": 0.95, "Hf": 0.05, "Ga": 0.0, "Ti": 0.0}, "lowest_empty_state_shares": {"Si": 0.01, "O": 0.2, "Hf": 0.02, "Ga": 0.0, "Ti": 0.77}, "threshold_shift_V": -0.227, "largest_force_left_eV_per_angstrom": 0.116, "dopants": {"Ga": {"effective_coordination_number": 3.61, "oxygen_bond_angstrom": 1.833, "share_of_its_oxygens_on_Si": 0.5, "share_of_its_oxygens_on_Hf": 0.25}, "Ti": {"effective_coordination_number": 4.35, "oxygen_bond_angstrom": 1.862, "share_of_its_oxygens_on_Si": 0.4, "share_of_its_oxygens_on_Hf": 0.6}}, "Si_O_Si_bridges": 41, "oxygens_on_one_Si": 14, "O_O_bonds": 0}, "structure_from_the_learned_potentials": {"cell_angstrom": [10.5, 10.5, 29.0], "elements": "Si O Si Si Si O O O O Si O O Si O O O O O Si O O Si O O Si Si O Si O Si O O O O Si O O Si O Si O O O Si Si O Si Si Si O Si O O O Si O O O O O O O O Si O O O O O Si O O Hf O Hf O O O O O O Hf O O O Hf Hf O Hf O O Hf Hf Hf O O Hf O Hf O O Hf Hf Hf O Hf O O O Hf O O Hf Hf Hf O O O O O O Hf O O Hf O O O O O O O O O O Hf O O Hf Hf O O O O O O O O Ga Ti O Ti O Ti O O Ti Ga O O O Ti O O O Ti O", "tags": "00001001110001000001110011011001110110111000011011000011100110111100100022121212221221212222211121112112212222112212212112211122222111111211111111111111111111111111111", "positions_angstrom": [[8.664, 9.329, 6.342], [10.185, 8.838, 6.282], [7.684, 6.596, 6.196], [7.259, 2.282, 8.622], [8.468, 8.654, 11.354], [2.057, 10.131, 6.264], [5.978, 1.662, 7.828], [2.745, 5.476, 11.291], [2.958, 7.072, 14.13], [2.769, 2.353, 9.226], [9.453, 3.037, 5.349], [3.985, 9.291, 7.739], [4.941, 5.082, 6.369], [1.849, 9.882, 10.577], [10.035, 4.465, 7.598], [1.264, 8.725, 8.327], [8.048, 9.364, 7.863], [1.68, 3.224, 8.395], [7.469, 8.053, 8.662], [4.764, 6.876, 12.336], [3.722, 7.459, 9.921], [4.478, 6.516, 13.877], [6.226, 5.941, 5.852], [8.746, 0.332, 5.732], [5.294, 4.302, 9.235], [4.111, 6.285, 10.989], [8.416, 2.32, 7.506], [1.841, 0.63, 11.614], [4.16, 3.161, 9.434], [5.539, 1.998, 6.282], [4.389, 0.881, 6.012], [8.34, 0.315, 13.863], [0.408, 5.676, 12.52], [9.865, 9.156, 10.597], [3.386, 0.126, 7.053], [3.009, 0.398, 12.744], [0.482, 4.9, 10.034], [2.026, 5.938, 6.216], [1.108, 7.352, 10.572], [6.289, 0.234, 10.735], [6.817, 3.758, 9.108], [6.88, 1.986, 5.359], [7.811, 8.13, 5.594], [4.512, 8.522, 9.04], [0.859, 4.606, 8.512], [2.206, 1.931, 10.693], [9.824, 2.976, 16.474], [1.22, 8.806, 6.706], [1.174, 5.87, 11.122], [5.253, 5.285, 10.494], [9.922, 4.499, 5.969], [8.8, 5.603, 5.574], [1.813, 5.718, 7.817], [5.887, 7.891, 8.521], [2.061, 6.78, 15.441], [2.281, 5.287, 16.125], [5.59, 1.016, 11.992], [4.932, 5.23, 7.972], [3.539, 5.602, 5.75], [5.511, 7.502, 14.693], [9.634, 3.155, 12.964], [0.9, 5.006, 5.453], [7.235, 1.289, 9.895], [0.832, 8.796, 9.946], [7.874, 7.705, 10.174], [8.402, 7.969, 12.814], [4.967, 3.49, 6.058], [1.839, 7.519, 5.963], [2.625, 3.582, 19.14], [8.409, 1.913, 5.935], [7.998, 6.759, 7.81], [3.024, 1.074, 8.296], [6.246, 5.306, 22.125], [7.358, 3.556, 21.835], [4.843, 10.454, 19.611], [10.079, 0.054, 21.637], [6.118, 8.696, 19.883], [7.688, 1.807, 23.649], [0.502, 7.431, 17.832], [4.88, 1.804, 23.601], [10.078, 3.549, 21.633], [3.582, 0.053, 23.224], [0.774, 5.301, 20.033], [2.11, 0.053, 21.832], [7.36, 0.058, 21.836], [2.003, 5.302, 18.298], [0.994, 1.803, 22.114], [5.759, 5.311, 20.038], [0.996, 8.803, 22.117], [2.438, 8.804, 23.647], [2.437, 1.806, 23.64], [8.834, 3.553, 23.222], [0.996, 5.302, 22.115], [9.728, 3.792, 19.499], [8.805, 1.846, 19.665], [1.063, 0.11, 18.092], [6.247, 8.808, 22.123], [8.16, 6.271, 15.122], [7.387, 8.823, 18.087], [5.433, 7.915, 17.542], [4.83, 0.056, 21.641], [4.705, 6.985, 19.404], [9.751, 6.944, 19.496], [8.833, 0.056, 23.224], [7.69, 5.304, 23.651], [1.996, 8.778, 18.346], [10.132, 1.804, 23.594], [4.88, 5.305, 23.6], [2.108, 7.053, 21.833], [6.244, 1.807, 22.124], [10.302, 5.1, 17.913], [4.933, 10.189, 14.958], [3.582, 7.052, 23.225], [3.58, 3.553, 23.224], [9.97, 0.071, 19.481], [10.077, 7.052, 21.633], [4.88, 8.803, 23.597], [0.754, 8.863, 19.998], [2.437, 5.303, 23.646], [2.69, 6.922, 19.16], [6.039, 1.849, 19.988], [8.836, 7.054, 23.225], [7.69, 8.81, 23.651], [0.869, 1.768, 19.981], [4.701, 3.668, 19.348], [4.156, 5.292, 18.215], [4.829, 7.054, 21.64], [10.132, 5.302, 23.59], [4.829, 3.554, 21.642], [2.109, 3.555, 21.829], [10.132, 8.799, 23.593], [5.594, 2.866, 17.706], [6.824, 1.431, 16.051], [0.514, 6.967, 15.139], [3.551, 9.011, 19.626], [4.694, 1.319, 16.556], [8.628, 5.285, 19.926], [7.358, 7.057, 21.84], [7.294, 1.782, 18.27], [9.604, 6.276, 16.405], [8.362, 7.088, 17.847], [8.604, 0.114, 17.707], [8.558, 3.2, 17.48], [0.548, 2.786, 17.526], [9.725, 1.659, 15.505], [4.422, 4.976, 14.364], [8.776, 8.864, 19.592], [4.428, 2.235, 14.576], [9.71, 1.406, 13.457], [1.907, 1.888, 18.444], [9.99, 4.294, 15.502], [8.148, 0.322, 15.633], [3.662, 10.023, 17.079], [4.5, 8.68, 16.153], [7.582, 9.025, 15.856], [0.488, 0.711, 12.447], [3.215, 3.717, 15.085], [7.472, 7.747, 14.395], [1.81, 3.562, 13.993], [2.782, 7.838, 16.483], [3.028, 2.549, 16.567], [0.156, 4.34, 13.701], [3.675, 1.368, 18.811], [6.045, 0.088, 17.982], [7.434, 9.87, 11.439], [4.579, 0.777, 13.458], [5.146, 9.798, 10.012]]}, "structure_after_r2SCAN": {"cell_angstrom": [10.5, 10.5, 29.0], "elements": "Si O Si Si Si O O O O Si O O Si O O O O O Si O O Si O O Si Si O Si O Si O O O O Si O O Si O Si O O O Si Si O Si Si Si O Si O O O Si O O O O O O O O Si O O O O O Si O O Hf O Hf O O O O O O Hf O O O Hf Hf O Hf O O Hf Hf Hf O O Hf O Hf O O Hf Hf Hf O Hf O O O Hf O O Hf Hf Hf O O O O O O Hf O O Hf O O O O O O O O O O Hf O O Hf Hf O O O O O O O O Ga Ti O Ti O Ti O O Ti Ga O O O Ti O O O Ti O", "tags": "00001001110001000001110011011001110110111000011011000011100110111100100022121212221221212222211121112112212222112212212112211122222111111211111111111111111111111111111", "positions_angstrom": [[8.664, 9.329, 6.342], [10.185, 8.838, 6.282], [7.684, 6.596, 6.196], [7.259, 2.282, 8.622], [8.53, 8.786, 11.305], [2.057, 10.131, 6.264], [5.978, 1.662, 7.828], [2.761, 5.606, 11.355], [3.148, 7.369, 13.985], [2.781, 2.36, 9.212], [9.453, 3.037, 5.349], [3.985, 9.291, 7.739], [4.941, 5.082, 6.369], [1.93, 9.885, 10.583], [10.035, 4.465, 7.598], [1.264, 8.725, 8.327], [8.048, 9.364, 7.863], [1.68, 3.224, 8.395], [7.469, 8.053, 8.662], [4.916, 7.035, 12.209], [3.699, 7.457, 9.879], [4.672, 6.812, 13.779], [6.226, 5.941, 5.852], [8.746, 0.332, 5.732], [5.293, 4.306, 9.236], [4.147, 6.341, 10.979], [8.416, 2.32, 7.506], [1.951, 0.641, 11.612], [4.17, 3.16, 9.412], [5.539, 1.998, 6.282], [4.389, 0.881, 6.012], [8.433, 0.595, 13.736], [0.442, 5.874, 12.518], [9.879, 9.345, 10.507], [3.386, 0.126, 7.053], [3.142, 0.463, 12.728], [0.545, 4.926, 10.05], [2.026, 5.938, 6.216], [1.036, 7.426, 10.53], [6.293, 0.263, 10.687], [6.812, 3.746, 9.131], [6.88, 1.986, 5.359], [7.811, 8.13, 5.594], [4.512, 8.522, 9.04], [0.859, 4.606, 8.512], [2.25, 1.95, 10.69], [10.03, 3.299, 16.324], [1.22, 8.806, 6.706], [1.194, 5.971, 11.1], [5.233, 5.275, 10.503], [9.922, 4.499, 5.969], [8.8, 5.603, 5.574], [1.813, 5.718, 7.817], [5.887, 7.891, 8.521], [2.269, 7.154, 15.317], [2.468, 5.653, 15.988], [5.615, 1.207, 11.836], [4.932, 5.23, 7.972], [3.539, 5.602, 5.75], [5.701, 7.825, 14.559], [9.832, 3.298, 12.741], [0.9, 5.006, 5.453], [7.314, 1.235, 9.838], [0.842, 8.884, 9.923], [7.94, 7.779, 10.167], [8.618, 8.162, 12.785], [4.967, 3.49, 6.058], [1.839, 7.519, 5.963], [2.89, 3.989, 18.992], [8.409, 1.913, 5.935], [7.998, 6.759, 7.81], [3.024, 1.074, 8.296], [6.532, 5.751, 22.002], [7.643, 4.001, 21.712], [5.126, 10.887, 19.502], [10.364, 0.499, 21.514], [6.401, 9.14, 19.769], [7.974, 2.252, 23.526], [0.814, 7.765, 17.761], [5.165, 2.249, 23.478], [10.364, 3.994, 21.51], [3.867, 0.498, 23.101], [1.05, 5.74, 19.901], [2.395, 0.498, 21.709], [7.645, 0.503, 21.712], [2.274, 5.742, 18.172], [1.28, 2.248, 21.991], [6.036, 5.742, 19.905], [1.282, 9.249, 21.994], [2.723, 9.25, 23.524], [2.722, 2.251, 23.517], [9.119, 3.999, 23.099], [1.281, 5.747, 21.992], [10.002, 4.216, 19.388], [9.065, 2.272, 19.532], [1.334, 0.508, 17.984], [6.532, 9.253, 22.0], [8.339, 6.592, 15.126], [7.658, 9.229, 17.985], [5.701, 8.306, 17.438], [5.116, 0.501, 21.518], [4.977, 7.416, 19.286], [10.037, 7.4, 19.399], [9.119, 0.501, 23.101], [7.976, 5.75, 23.528], [2.275, 9.181, 18.219], [10.417, 2.25, 23.47], [5.166, 5.75, 23.477], [2.394, 7.499, 21.71], [6.529, 2.252, 22.001], [10.607, 5.406, 17.757], [5.222, 10.506, 14.82], [3.868, 7.498, 23.102], [3.865, 3.999, 23.101], [10.243, 0.511, 19.357], [10.362, 7.498, 21.51], [5.165, 9.248, 23.474], [1.035, 9.29, 19.872], [2.722, 5.748, 23.523], [2.972, 7.348, 19.071], [6.302, 2.275, 19.862], [9.121, 7.499, 23.102], [7.975, 9.255, 23.528], [1.135, 2.214, 19.848], [4.962, 4.105, 19.216], [4.415, 5.72, 18.093], [5.114, 7.499, 21.517], [10.417, 5.747, 23.467], [5.114, 3.999, 21.519], [2.394, 4.0, 21.706], [10.417, 9.244, 23.47], [5.836, 3.27, 17.578], [7.028, 1.821, 15.912], [0.724, 7.43, 15.081], [3.842, 9.443, 19.458], [4.934, 1.708, 16.448], [8.922, 5.72, 19.797], [7.644, 7.502, 21.718], [7.545, 2.194, 18.138], [9.859, 6.614, 16.303], [8.683, 7.525, 17.745], [8.842, 0.521, 17.583], [8.78, 3.592, 17.319], [0.77, 3.067, 17.333], [9.886, 1.986, 15.347], [4.644, 5.287, 14.309], [9.054, 9.312, 19.489], [4.576, 2.526, 14.448], [9.858, 1.598, 13.316], [2.166, 2.297, 18.292], [10.19, 4.608, 15.342], [8.31, 0.666, 15.503], [3.88, 10.401, 16.882], [4.764, 9.045, 16.036], [7.771, 9.367, 15.775], [0.615, 0.714, 12.466], [3.41, 4.039, 14.965], [7.663, 8.039, 14.346], [2.012, 3.771, 13.886], [3.06, 8.18, 16.351], [3.276, 2.96, 16.482], [0.328, 4.452, 13.578], [3.935, 1.732, 18.624], [6.291, 0.494, 17.852], [7.371, 9.886, 11.471], [4.699, 1.033, 13.368], [5.143, 9.81, 10.004]]}, "run_times": ["melt and quench of 2 cells with the learned potential PET-MAD, 64 runs (167 atoms): 2,525 to 5,817 s each on 4 vCPUs (AMD EPYC, Intel Xeon).", "r²SCAN relaxation, 128 runs (167 atoms): 104 to 1,191 s each on 16 vCPUs (AMD EPYC, Intel Xeon).", "HSE06 single point, 4 runs (167 atoms): 773 to 1,158 s each on 16 vCPUs (Intel Xeon)."]}